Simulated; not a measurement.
{"formula": "MgIr2Ge2", "space_group": "P4/nmm", "property": "Mössbauer parameters", "of": {"nucleus": "193Ir"}, "method": {"name": "r²SCAN", "program": "dft", "known_error": "These runs use's own PAW data, which differ from the ground state's."}, "notes": ["Spin–orbit coupling is left out, which can move the gradients at and beside Ir. In our tests it moved some heavy elements' by next to nothing, and Bi's in Bi₂Se₃ by over half."], "values": {"sites": {"Ir1": {"isomer_shift_mm_per_s": -0.39, "quadrupole_splitting_mm_per_s": 3.6, "Vzz_1e21_V_per_m2": 23.3, "asymmetry": 0, "Vzz_axis": "along c"}, "Ir2": {"isomer_shift_mm_per_s": 0.79, "quadrupole_splitting_mm_per_s": -3.5, "Vzz_1e21_V_per_m2": -22.7, "asymmetry": 0, "Vzz_axis": "along c (towards a neighbouring Ge)"}}, "mean_isomer_shift_mm_per_s": 0.2}, "structure": {"origin_choice": 2, "cell": {"a": 4.007, "c": 10.575}, "sites": [["Mg", "2c", 0.25, 0.25, 0.2353], ["Ir", "2a", 0.75, 0.25, 0], ["Ir", "2c", 0.25, 0.25, 0.6382], ["Ge", "2b", 0.75, 0.25, 0.5], ["Ge", "2c", 0.25, 0.25, 0.8668]], "relaxed_in": "r²SCAN", "starting_structure": "a calculated one from the Alexandria database"}, "ground_state": {"method": "r²SCAN", "program": "dft", "energy_above_hull_meV_per_atom": 79, "magnetic_order": "none"}, "notes_on_the_results": {"notes": ["The parameters are for atoms at rest. Velocities are for the γ ray of 73 keV. The splitting has the sign of eQVzz, for the ground level's tabulated quadrupole moment Q of +751 mb (Stone, IAEA, INDC(NDS)-0833, 2021). A site's number counts its element's sites in the structure's order.", "By Löwdin's projections in the DFT code, Ir1's d orbitals hold 8.22 electrons, and dxy + dx²−y² − (dxz + dyz)/2 − dz² is −0.21, with z along the axis of Vzz; Ir2's d orbitals hold 8.24 electrons, and dxy + dx²−y² − (dxz + dyz)/2 − dz² is +0.08, with z along the axis of Vzz. These counts move charge from anions to cations, so they compare only between sites with like neighbours, and to about 0.03 electron. A positive imbalance makes Vzz more positive, but uneven p orbitals, which aren't counted, often outweigh it.", "The isomer shift is against Ir metal, from the density at the nucleus by a straight line that is fitted to the measured shifts of 7 sites. So few sites make the known error itself unsure, and five of them are complex ions, which we calculated in salts of our own choice."]}, "run_times": {"this_property": ["r²SCAN single point with electric field gradients (10 atoms, 2,250 k-points): 92 s on 4 vCPUs (Intel Xeon).", "r²SCAN single point with electric field gradients on a coarser k-mesh as a check (10 atoms, 1,024 k-points): 40 s on 4 vCPUs (Intel Xeon).", "r²SCAN single point (10 atoms, 486 k-points): 44 s on 4 vCPUs (Intel Xeon).", "Together these used 12 vCPU-minutes."]}}